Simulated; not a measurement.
{"formula": "Y8GaP3Te4", "space_group": "R-3m", "property": "Bader charges", "method": {"name": "r²SCAN+rVV10, with Bader's analysis of the density", "program": "our DFT code", "known_error": "In our tests on over 100 crystals, our DFT code's and VASP's mean charges of an element differed by 0.01 e in the median, and by about 0.3 e at most, in perchlorates, where our DFT code's match a calculation with all the electrons."}, "notes": ["Sites are numbered by element in the order of the structure's list, and are given only where an element's atoms differ by 0.05 e or more.", "A Bader charge is not an oxidation state: in a salt it's usually smaller, and in an alloy it also counts how the atoms share the space.", "Our own script averages the atoms' charges, and gives any maximum of the density on a bond between two like atoms of a non-metal or metalloid to those atoms.", "Electrons between the atoms, as in an electride, count as an atom's unless the density has a maximum there.", "The values leave out spin–orbit coupling."], "structure": {"cell": {"a": 8.302, "c": 21.047}, "sites": [["Y", "6c", 0, 0, 0.2627], ["Y", "18h", 0.1667, 0.8333, 0.5945], ["Ga", "3a", 0, 0, 0], ["P", "9e", 0.5, 0, 0], ["Te", "3b", 0, 0, 0.5], ["Te", "9d", 0.5, 0, 0.5]], "relaxed_in": "r²SCAN+rVV10", "starting_structure": "a calculated one from the Alexandria database"}, "values": {"mean_charges_e": {"Y": 1.74, "Ga": -2.15, "P": -2.03, "Te": -1.41}, "charges_of_unlike_sites_e": {"Y1": 1.79, "Y2": 1.72}, "mean_basin_volumes_Å3": {"Y": 16.2, "Ga": 34.1, "P": 32.2, "Te": 39.5}}, "ground_state": {"method": "r²SCAN+rVV10", "program": "our DFT code", "energy_above_hull_meV_per_atom": 23, "magnetic_order": "none"}, "run_times": {"this_property": ["Our DFT code, r²SCAN+rVV10 single point with Bader charges (16 atoms, 8×8×8 k-mesh): 30 s on 16 vCPUs (Intel Xeon)."]}}